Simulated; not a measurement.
{"formula": "FeIr6Zn", "space_group": "P4/mmm", "property": "plasma frequency and Fermi velocity", "method": {"name": "r²SCAN", "program": "The DFT code and BoltzTraP2 26.3.1", "known_error": "In our tests on 28 metals, its plasma frequencies missed the measured ones by 13% in the median and were mostly too high, most of all in the magnets Fe and FeSn, at 1.7 and 2.6 times the measured."}, "notes": ["BoltzTraP2 interpolated the bands from 15616 irreducible k-points. The sums over the Fermi surface are at 300 K, without spin–orbit coupling. The plasma frequency is Drude's, unscreened. All electrons are taken to have one mean free path λ, which isn't calculated. Correlations that make electrons heavier are left out.", "These are the figures of the magnetic order that is given, and can change much with that order.", "The remaining notes are on the crystal's structure and ground state.", "r²SCAN puts the magnetic metals Cr, Fe and Co too low in energy beside many of their compounds, so one that has been made can seem unstable, most of all where that element is among its competing phases.", "r²SCAN can give a metal moments that are too large, or that the real one lacks, and can choose the wrong order."], "structure": {"cell": {"a": 3.821, "c": 7.631}, "sites": [["Fe", "1a", 0, 0, 0], ["Ir", "1c", 0.5, 0.5, 0], ["Ir", "1d", 0.5, 0.5, 0.5], ["Ir", "4i", 0, 0.5, 0.2458], ["Zn", "1b", 0, 0, 0.5]], "relaxed_in": "r²SCAN", "starting_structure": "a calculated one from the Alexandria database"}, "values": {"plasma_frequency_eV": 4.57, "rms_fermi_velocity_1e5_m_per_s": 3.72, "resistivity_times_mean_free_path_1e-16_ohm_m2": 10.2, "lowest_plasma_frequency_eV": 4.55, "highest_plasma_frequency_eV": 4.63, "resistivity_times_mean_free_path_along_best_axis_1e-16_ohm_m2": 9.77, "resistivity_times_mean_free_path_along_worst_axis_1e-16_ohm_m2": 10.4}, "ground_state": {"method": "r²SCAN", "program": "dft", "energy_above_hull_meV_per_atom": 99, "magnetic_order": "antiferromagnetic"}, "notes_on_the_results": {"notes": ["The plasma frequency is 4.55 eV in the ab plane and 4.63 along c, with a root mean square of 4.57. On their own k-mesh, these sums have 0.81 states per eV and atom at the Fermi level.", "The resistivity times λ is 10.4 × 10⁻¹⁶ Ω m² in the ab plane and 9.77 along c, with a harmonic mean of 10.2."]}, "run_times": {"this_property": ["r²SCAN single point with band energies, 79 runs (16 atoms, 400 k-points, spin-polarised): from 25 s (bands at 72 k-points) to 2.6 min (bands at 320 k-points) on 16 vCPUs, summing to 96 min.", "BoltzTraP2, band interpolation and Boltzmann transport, 5 runs (16 atoms, 28 bands): from 8 s (72 irreducible k-points) to 92 s (2,754 irreducible k-points) on 4 vCPUs (AMD EPYC), summing to 2.4 min.", "BoltzTraP2, band interpolation and Boltzmann transport, 2 runs (16 atoms, 28 bands): 3.5 min (7,512 irreducible k-points) and 17 min (15,616 irreducible k-points) on 32 vCPUs (Intel Xeon).", "Together these used 37 vCPU-hours."]}}